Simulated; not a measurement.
{"formula": "Cs2YGaBr6", "space_group": "P2_1/c", "property": "spin–orbit splittings at the band edges", "method": {"name": "r²SCAN with spin–orbit coupling", "program": "dft", "known_error": "In our tests on 11 semiconductors with no atom heavier than tellurium, r²SCAN's split-off energies were typically 5% under the measured ones (in Carrier and Wei, arXiv:cond-mat/0403409), while its gaps are usually too narrow, and its spin splittings have had only one test against measurement (Sakano et al., arXiv:1205.3005)."}, "notes": ["The bands, and so the gap, were made self-consistent with spin–orbit coupling, with no atom moved.", "The crystal has an inversion, which with time reversal keeps every level twofold, so no band's spins are split.", "Coordinates of k are in the reciprocal axes of the conventional cell.", "The remaining notes are on the crystal's structure and ground state.", "The gap of a halide in r²SCAN+rVV10 is typically 25 to 35% too narrow, by our tests."], "structure": {"cell": {"a": 7.981, "b": 8.085, "c": 13.947, "beta": 124.41}, "sites": [["Cs", "4e", 0.2627, 0.0454, 0.7504], ["Y", "2a", 0, 0, 0], ["Ga", "2d", 0.5, 0, 0.5], ["Br", "4e", 0.1885, -0.0026, 0.2398], ["Br", "4e", 0.2179, 0.7169, 0.0221], ["Br", "4e", 0.311, 0.1971, 0.0281]], "relaxed_in": "r²SCAN+rVV10", "starting_structure": "a calculated one from the Alexandria database"}, "values": {"r²SCAN_gap_without_the_coupling_eV": 3.43, "r²SCAN_gap_with_the_coupling_eV": 3.41, "valence_top_at": "zone-boundary point k = (0, 0.5, 0.5)", "conduction_bottom_at": "zone-boundary point k = (0.5, 0, 0)", "valence_spin_splitting_meV": 0, "valence_spin_splitting_coefficient_α_eV_Å": 0, "conduction_spin_splitting_meV": 0, "conduction_spin_splitting_coefficient_α_eV_Å": 0}, "ground_state": {"method": "r²SCAN+rVV10", "program": "dft", "energy_above_hull_meV_per_atom": 53, "magnetic_order": "none"}, "notes_on_the_results": {"notes": ["Without the coupling, neither edge is a threefold level that lies clear of the other bands, so no split-off energy is given."]}, "run_times": {"this_property": ["r²SCAN single point (20 atoms, 18 k-points): 19 s on 4 vCPUs (Intel Xeon).", "r²SCAN single point (20 atoms, 60 k-points): 12 s on 16 vCPUs (Intel Xeon).", "r²SCAN single point with band energies, 2 runs (20 atoms, 18 k-points): 20 s (bands at 31 k-points) and 24 s (bands at 59 k-points) on 16 vCPUs (Intel Xeon).", "r²SCAN+SOC single point with band energies (20 atoms, 18 k-points, with a search for the band edges over many further k-points): 36 s on 16 vCPUs (Intel Xeon).", "Together these used 26 vCPU-minutes."]}}